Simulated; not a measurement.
{"formula": "Na3NbF8", "space_group": "C2/c", "property": "electric field gradients and quadrupole couplings", "method": {"name": "r²SCAN", "program": "dft", "known_error": "In our tests on 74 crystals, 83 quadrupole couplings of various elements lay typically 10% from the measured ones, and within 25% four times in five, though small ones can be far off."}, "notes": ["The gradients are for atoms at rest. Vzz is the tensor's principal value of largest size. A coupling is the size of eQVzz/h, for the isotope's tabulated quadrupole moment Q (Stone, IAEA, INDC(NDS)-0833, 2021). A site's number counts its element's sites in the structure's order.", "The remaining notes are on the crystal's structure and ground state.", "The gap of a halide in r²SCAN is typically 25 to 35% too narrow, by our tests."], "values": {"sites": {"Na1": {"Vzz_1e21_V_per_m2": 1.53, "asymmetry": 0.61, "Vzz_axis": "at 73° to its shortest bond (to F)", "isotope": "23Na", "quadrupole_coupling_size_MHz": 3.84, "highest_NQR_line_MHz": 2.03}, "Na2": {"Vzz_1e21_V_per_m2": -0.29, "asymmetry": 0.65, "Vzz_axis": "at 55° to its shortest bond (to F)", "isotope": "23Na", "quadrupole_coupling_size_MHz": 0.718, "highest_NQR_line_MHz": 0.383}, "Nb": {"Vzz_1e21_V_per_m2": 7.85, "asymmetry": 0.54, "isotope": "93Nb", "quadrupole_coupling_size_MHz": 60.8, "highest_NQR_line_MHz": 9.89}, "F1": {"Vzz_1e21_V_per_m2": 8.67, "asymmetry": 0.54}, "F2": {"Vzz_1e21_V_per_m2": 10.1, "asymmetry": 0.3}, "F3": {"Vzz_1e21_V_per_m2": 9.34, "asymmetry": 0.28}, "F4": {"Vzz_1e21_V_per_m2": 9.33, "asymmetry": 0.2}}}, "structure": {"cell": {"a": 11.506, "b": 5.34, "c": 11.068, "beta": 120.8}, "sites": [["Na", "4c", 0.25, 0.25, 0], ["Na", "8f", 0.1354, 0.2425, 0.6008], ["Nb", "4e", 0, 0.3165, 0.25], ["F", "8f", 0.0573, 0.4605, 0.9173], ["F", "8f", 0.0619, 0.1287, 0.1384], ["F", "8f", 0.1564, 0.1105, 0.3912], ["F", "8f", 0.1683, 0.4871, 0.7861]], "relaxed_in": "r²SCAN", "starting_structure": "a guess, made by putting other elements into another crystal's structure, and relaxing or resizing it with learned potentials"}, "ground_state": {"method": "r²SCAN", "program": "dft", "energy_above_hull_meV_per_atom": 0, "magnetic_order": "none"}, "run_times": {"this_property": ["r²SCAN single point with electric field gradients (24 atoms, 144 k-points): 11 s on 16 vCPUs (Intel Xeon)."]}}